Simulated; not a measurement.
{"material": "amorphous Ti₆₅Zr₃₅ oxide", "family": "optical oxide films and glasses", "design": {"base": "Ti", "second": "Zr", "second_percent": 35, "third": null, "third_percent": 0, "fourth": null, "fourth_percent": 0}, "nominal_atomic_percent": {"O": 66.67, "Ti": 21.67, "Zr": 11.67}, "method": "One cell of this glass, which learned potentials quenched from the melt and DFT then relaxed. One cell's values scatter about the glass's. Springs kept the hot anions from pairing. So fast a quench leaves more disorder than a real glass has, and the composition may really crystallise or unmix. VASP then calculated the cells in r²SCAN+rVV10 at one k-point, without spin. A cell counts as relaxed if no force is over 0.15 eV/Å. A learned potential proposes how the ions follow a strain or a field, and directions in which it slides are pinned. That can leave one cell's modulus a fifth too high. The moduli are Voigt's averages, an upper bound. Neighbours are counted within 1.32 times the cation's usual distance to its three nearest anions, and their means are over the cations. The mean bond length averages each kind of bond's median. The formation energy is from the elements' crystals and molecules, whose runs had their own cutoff and k-meshes, with no correction. The electrons' responses are plain r²SCAN's. The spectrum is of independent electrons on a finer mesh, with the empty bands raised by HSE06's shift. Tauc's line is fitted where α is 30,000 to 200,000 per cm, and no gap is given where it ends well below the cells' lowest transitions. The index is at 633 nm, from ε∞ in a finite field, with that spectrum's dispersion.", "check_against_measurements": {"summary": "Against measurements on dense films and bulk glasses of oxides and oxynitrides, this method's mean error, and its root-mean-square error in a change, were: density 1% low and 5% (45 cases); Young's modulus 18% low and 21% (29 cases); index 1% high and 3% (34 cases); dielectric constant κ 3% low and 37% (76 cases); Tauc gap 13% low and 23% (31 cases, and 1 with no value). Over amorphous materials of all sorts, they were 1% high and 2% for 50 bond lengths, and 1% high and 13% for 53 coordination numbers. No formation energy or thermal conductivity was compared.", "properties": {"density": {"bar": "met", "least_change_taken_as_resolved": "12%"}, "Young's modulus": {"bar": "missed, with an error in a change of 21% (23% among films), against a bar of 11% and 64% for predicting no change", "least_change_taken_as_resolved": "26%"}, "refractive index": {"bar": "missed, with an error in a change of 4.1% among films, against a bar of 3.5% and 19% for predicting no change", "least_change_taken_as_resolved": "7%"}, "dielectric constant κ": {"bar": "missed, with an error in a change of 37% (45% among films), against a bar of 15% and 90% for predicting no change", "least_change_taken_as_resolved": "57%"}, "Tauc gap": {"bar": "missed, with an error in a change of 23%, against a bar of 9% and 39% for predicting no change", "least_change_taken_as_resolved": "26%"}, "mean bond length": {"bar": "missed, with an error in a change of 2.7% among films, against a bar of 2% and 22% for predicting no change", "least_change_taken_as_resolved": "4%"}, "mean coordination number": {"bar": "missed, with an error in a change of 13% (15% among films), against a bar of 10% and 69% for predicting no change", "least_change_taken_as_resolved": "17%"}}}, "known_limit": "In the comparison with measurements, five of nine films with much La or Zr had a calculated κ of 1.6 to 1.8 times the measured one, though two of LaLuO₃ had a third too little. So a rise in κ that comes from adding either may not be real.", "atoms_in_the_cell": {"O": 68, "Ti": 22, "Zr": 12}, "density_g_per_cm3": 4.374, "youngs_modulus_gpa": 127.12, "mean_coordination": 5.912, "mean_bond_length_angstrom": 2.02, "formation_energy_ev_per_atom": -3.408, "bulk_modulus_gpa": 106.719, "shear_modulus_gpa": 48.837, "failures": [], "structure_from_the_learned_potential": {"cubic_cell_side_angstrom": 10.715, "positions_angstrom": {"O": [[5.995, 5.697, 6.671], [5.057, 9.431, 9.437], [8.398, 10.588, 9.922], [4.739, 8.304, 6.86], [7.851, 2.371, 2.179], [1.284, 10.114, 3.183], [9.823, 9.514, 4.348], [6.079, 6.662, 9.04], [9.344, 2.207, 4.317], [6.931, 7.919, 5.149], [8.227, 8.098, 9.709], [2.857, 9.717, 5.446], [3.75, 1.583, 5.871], [0.299, 2.497, 0.748], [3.169, 4.311, 8.644], [3.479, 7.866, 0.556], [8.965, 8.123, 6.964], [1.568, 4.561, 5.078], [5.397, 6.517, 3.649], [0.91, 2.267, 3.208], [4.711, 9.596, 3.337], [5.213, 2.344, 0.445], [9.851, 5.879, 4.815], [6.208, 10.706, 0.646], [7.046, 4.114, 4.591], [8.145, 6.219, 2.757], [0.407, 4.381, 9.523], [2.391, 5.159, 0.226], [3.514, 0.159, 0.86], [1.359, 5.274, 2.609], [9.171, 3.748, 6.858], [9.359, 5.852, 8.339], [0.791, 8.998, 0.933], [7.507, 1.891, 6.037], [0.816, 8.264, 5.969], [5.111, 3.5, 7.372], [5.715, 10.433, 5.707], [5.904, 4.246, 2.007], [3.494, 6.569, 5.478], [0.759, 0.944, 5.55], [7.089, 9.688, 7.648], [1.963, 2.784, 6.974], [1.284, 0.418, 10.392], [9.18, 10.639, 6.817], [3.259, 2.005, 9.526], [5.568, 1.633, 3.835], [1.295, 7.319, 9.833], [0.037, 7.574, 2.809], [6.019, 7.934, 0.743], [3.164, 1.249, 3.391], [2.809, 2.876, 1.32], [2.553, 9.262, 8.42], [8.504, 9.119, 1.743], [5.192, 4.519, 10.081], [7.675, 0.086, 3.892], [1.366, 6.26, 7.387], [3.649, 6.683, 8.667], [2.898, 7.158, 2.93], [10.551, 9.771, 8.891], [10.202, 2.037, 8.364], [7.422, 4.236, 8.699], [3.68, 3.93, 3.836], [8.745, 2.78, 10.248], [10.151, 0.505, 1.709], [4.904, 0.882, 8.281], [10.559, 5.942, 0.836], [9.854, 4.125, 2.285], [7.819, 5.408, 0.242]], "Ti": [[4.776, 7.766, 9.954], [5.42, 7.057, 5.636], [3.577, 3.533, 10.428], [3.563, 2.38, 7.635], [1.751, 5.674, 9.118], [2.682, 5.468, 4.059], [7.398, 9.374, 0.387], [8.817, 9.353, 8.378], [10.182, 9.373, 2.488], [7.42, 1.817, 3.963], [6.724, 5.295, 3.261], [4.903, 5.208, 8.366], [5.369, 10.03, 7.499], [4.724, 0.554, 10.378], [9.842, 2.318, 2.532], [9.474, 3.815, 8.751], [4.232, 0.126, 4.63], [7.873, 6.269, 9.417], [0.704, 4.35, 1.001], [9.931, 5.907, 2.997], [1.337, 9.32, 9.771], [0.954, 9.922, 4.949]], "Zr": [[7.044, 3.748, 6.616], [1.71, 0.966, 1.715], [7.839, 9.636, 5.499], [2.128, 2.568, 4.923], [9.695, 1.753, 6.338], [4.533, 2.634, 2.495], [4.633, 7.983, 2.337], [10.255, 6.671, 6.545], [2.657, 7.938, 6.864], [1.536, 7.119, 1.311], [7.01, 3.579, 0.253], [10.069, 1.043, 10.157]]}}, "structure_relaxed_by_dft": {"cubic_cell_side_angstrom": 10.709, "positions_angstrom": {"O": [[5.999, 5.696, 6.674], [5.073, 9.431, 9.437], [8.389, 10.58, 9.906], [4.748, 8.3, 6.863], [7.851, 2.377, 2.173], [1.277, 10.115, 3.193], [9.808, 9.525, 4.348], [6.073, 6.649, 9.035], [9.338, 2.192, 4.31], [6.936, 7.91, 5.137], [8.206, 8.099, 9.695], [2.852, 9.713, 5.453], [3.744, 1.585, 5.884], [0.301, 2.499, 0.742], [3.169, 4.306, 8.633], [3.484, 7.856, 0.549], [8.97, 8.116, 6.957], [1.56, 4.572, 5.073], [5.391, 6.523, 3.645], [0.914, 2.266, 3.207], [4.71, 9.598, 3.351], [5.212, 2.334, 0.446], [9.828, 5.873, 4.793], [6.211, 10.69, 0.661], [7.045, 4.1, 4.582], [8.129, 6.205, 2.736], [0.394, 4.4, 9.529], [2.389, 5.14, 0.223], [3.521, 0.144, 0.861], [1.37, 5.278, 2.595], [9.16, 3.749, 6.853], [9.334, 5.84, 8.324], [0.816, 9.008, 0.947], [7.511, 1.881, 6.031], [0.815, 8.241, 5.947], [5.103, 3.498, 7.371], [5.714, 10.423, 5.707], [5.898, 4.246, 2.001], [3.503, 6.566, 5.482], [0.764, 0.948, 5.546], [7.087, 9.673, 7.639], [1.936, 2.804, 6.97], [1.281, 0.426, 10.385], [9.188, 10.637, 6.829], [3.24, 2.007, 9.526], [5.562, 1.649, 3.856], [1.303, 7.318, 9.84], [0.041, 7.57, 2.814], [6.018, 7.929, 0.735], [3.168, 1.247, 3.395], [2.816, 2.853, 1.327], [2.561, 9.26, 8.416], [8.522, 9.097, 1.727], [5.178, 4.519, 10.083], [7.645, 0.075, 3.877], [1.36, 6.258, 7.388], [3.641, 6.676, 8.66], [2.897, 7.174, 2.932], [10.554, 9.742, 8.903], [10.201, 2.046, 8.364], [7.401, 4.219, 8.702], [3.667, 3.936, 3.827], [8.745, 2.774, 10.238], [10.145, 0.51, 1.702], [4.911, 0.894, 8.299], [10.532, 5.953, 0.845], [9.864, 4.118, 2.292], [7.816, 5.395, 0.238]], "Ti": [[4.774, 7.76, 9.936], [5.421, 7.06, 5.64], [3.565, 3.531, 10.427], [3.536, 2.389, 7.637], [1.766, 5.687, 9.106], [2.671, 5.477, 4.052], [7.404, 9.362, 0.379], [8.824, 9.361, 8.362], [10.188, 9.358, 2.487], [7.414, 1.802, 3.963], [6.709, 5.287, 3.262], [4.907, 5.194, 8.361], [5.372, 10.042, 7.497], [4.736, 0.543, 10.375], [9.831, 2.301, 2.532], [9.468, 3.822, 8.75], [4.229, 0.137, 4.633], [7.87, 6.273, 9.418], [0.672, 4.352, 0.992], [9.911, 5.905, 2.975], [1.359, 9.333, 9.778], [0.947, 9.914, 4.957]], "Zr": [[7.036, 3.74, 6.606], [1.712, 0.957, 1.721], [7.845, 9.624, 5.493], [2.128, 2.578, 4.913], [9.707, 1.76, 6.341], [4.534, 2.633, 2.495], [4.64, 7.993, 2.331], [10.246, 6.651, 6.527], [2.661, 7.942, 6.853], [1.547, 7.112, 1.312], [7.005, 3.566, 0.246], [10.06, 1.047, 10.151]]}}, "run_times": ["melt and quench on the learned potential PET-MAD-S 1.6 (with VASP's single points, to correct its pressure), 6 runs (99 to 102 atoms): 3,417 to 8,942 s each on 4 vCPUs (AMD EPYC, Intel Xeon).", "r²SCAN+rVV10 relaxation in VASP, 6 runs (99 to 102 atoms): 613 to 14,910 s each on 16 vCPUs (AMD EPYC).", "r²SCAN response to a field in VASP, 4 runs (99 to 102 atoms): 1,017 to 1,899 s each on 16 vCPUs (AMD EPYC, Intel Xeon).", "r²SCAN+rVV10 force constants in VASP, 4 runs (99 to 102 atoms): 843 to 1,185 s each on 16 vCPUs (AMD EPYC, Intel Xeon).", "r²SCAN+rVV10 elastic constants in VASP, 5 runs (99 to 102 atoms): 1,346 to 3,847 s each on 16 vCPUs (AMD EPYC, Intel Xeon).", "HSE06 levels in VASP, 4 runs (99 to 102 atoms): 224 to 323 s each on 16 vCPUs (AMD EPYC, Intel Xeon).", "r²SCAN optical spectrum in VASP, 4 runs (99 to 102 atoms): 672 to 997 s each on 16 vCPUs (AMD EPYC, Intel Xeon)."]}